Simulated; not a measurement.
{"formula": "NbTe2", "space_group": "P-3m1", "property": "phonon-limited electrical resistivity", "method": {"name": "An attempt at harmonic phonons and their coupling to each spin's electrons by linear response in PBEsol, without spin–orbit coupling", "program": "dft", "known_error": "It leaves out magnons and disorder of the spins, and in our tests it gave 0.24 to 0.79 times the measured resistivities of seven magnets that are ordered at 300 K, and Fe's current a polarisation of 21%, against 77% measured in a film (arXiv:2412.20531)."}, "notes": ["It's in PBEsol since we don't run r²SCAN's linear response on magnets.", "The remaining notes are on the crystal's structure and ground state.", "A real form can lie above another if it is made at high pressure or temperature. DFT can also misrank two forms, as r²SCAN puts rutile above anatase, and hcp Co above bcc."], "caution": "The crystal's structure or ground state is in some doubt; see the notes after the results.", "structure": {"cell": {"a": 3.696, "c": 6.895}, "sites": [["Nb", "1a", 0, 0, 0], ["Te", "2d", "1/3", "2/3", 0.263]], "relaxed_in": "r²SCAN+rVV10", "starting_structure": "a calculated one from the Materials Project"}, "values": {"resistivity_300K_microohm_cm": null}, "ground_state": {"method": "r²SCAN+rVV10", "program": "dft", "energy_above_hull_meV_per_atom": 33, "magnetic_order": "antiferromagnetic", "kind_of_order_is_decided_in_this_method": false}, "notes_on_the_results": {"notes": ["No value is given. PBEsol loses its moments, so the response would be of another state than the ground state's. Either state may be the real one.", "The remaining notes are on the crystal's structure and ground state.", "The crystal lies 33 meV per atom above another structure of this formula, a measured one (COD 2310357) in space group C2/m.", "The magnetic order is undecided, since the lowest states are too close to rank with confidence. Only some starts reach its moments, and DFT often gives such a metal moments that the real one lacks, so this one's may not be real."]}, "run_times": {"this_property": ["PBEsol single point (6 atoms, 72 k-points, spin-polarised): 7 s on 4 vCPUs (Intel Xeon).", "PBEsol relaxation, 3 runs (6 atoms): from 5 s (784 k-points, spin-polarised, 2 steps) to 6 s (784 k-points, 6 steps) on 16 vCPUs (AMD EPYC), summing to 17 s.", "Together these used 5.0 vCPU-minutes."]}}